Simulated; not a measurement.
{"formula": "La2NiIrO6", "space_group": "P-1", "property": "effective masses", "method": {"name": "r²SCAN+U without spin–orbit coupling or phonons, as the bare bands' conductivity masses, averaged over each edge's carriers at 300 K", "program": "The DFT code and BoltzTraP2 26.3.1"}, "notes": ["A carrier's mass is the harmonic mean over directions.", "The distance to the next band is the least at one k-point, among the states within 0.1 eV of the edge.", "Spin–orbit coupling on its heavy atoms can change the masses markedly.", "The moments are held in their order, which a real crystal may have lost at 300 K. Another order, even of nearly the same energy, can halve or double a heavy mass.", "These masses can depend strongly on the U, and with the same U two codes differed by a quarter in one of our tests. Real carriers in such a crystal may hop as small polarons, which are left out.", "The remaining notes are on the crystal's structure and ground state.", "The magnetic orders were compared without spin–orbit coupling, which is strong on Ir, and can change which is lowest.", "r²SCAN+U can choose the wrong magnetic order, or give one to a crystal that really has none."], "caution": "Some of these results are doubtful; see the notes after them.", "structure": {"cell": {"a": 5.47, "b": 5.478, "c": 5.532, "alpha": 61.57, "beta": 62.68, "gamma": 62.8}, "sites": [["La", "2i", 0.252, 0.2523, 0.2444], ["Ni", "1a", 0, 0, 0], ["Ir", "1h", 0.5, 0.5, 0.5], ["O", "2i", 0.1743, 0.3328, 0.7679], ["O", "2i", 0.2476, 0.8353, 0.6638], ["O", "2i", 0.3276, 0.7272, 0.1787]], "relaxed_in": "r²SCAN+U (U = 2.4 eV on Ni)", "starting_structure": "a calculated one from the Alexandria database"}, "values": {"electron_mass_mₑ": 8.3, "electron_masses_by_direction_mₑ": {"at 2° from [1−11]": 4.8, "at 19° from [11−1]": 7.8, "at 22° from [1−1−1]": 36}, "electron_density_of_states_mass_mₑ": 9.4, "effective_density_of_conduction_states_at_300_K_per_cm3": 7.3e+20, "distance_to_the_next_conduction_band_of_its_spin_eV": 1.77, "hole_mass_mₑ": 3.5, "hole_masses_by_direction_mₑ": {"at 12° from b": 2.6, "at 13° from [1−11]": 2.9, "at 16° from [10−1]": 8.6}, "hole_density_of_states_mass_mₑ": 4.1, "effective_density_of_valence_states_at_300_K_per_cm3": 2.1e+20, "distance_to_the_next_valence_band_of_its_spin_eV": 0.09}, "ground_state": {"method": "r²SCAN+U", "program": "dft", "energy_above_hull_meV_per_atom": 11, "magnetic_order": "antiferromagnetic"}, "notes_on_the_results": {"notes": ["The gap of these bands, 0.28 eV, is well under HSE06's, 1.51, but HSE06 can overstate the gaps of such compounds, so either may be the nearer.", "The real crystal may be a metal, without these band edges.", "The magnetic cell is twice as large as the crystal's primitive cell. That folds the bands, so the next band can be the same one, brought from another wavevector.", "The remaining notes are on the crystal's structure and ground state.", "The crystal's relaxation began in space group R-3 with 10 atoms in the primitive cell, and didn't keep that symmetry.", "The crystal lies 11 meV per atom above another structure of this formula, one from the Materials Project in space group P2_1/c.", "The crystal has moments on Ir, which has no U, and in our tests on such compounds so narrow a gap in r²SCAN+U was typically a seventh of HSE06's."], "on_the_method": {"known_error": "We have no test on magnets or on bands as narrow as its electrons' and holes', whose masses depend strongly on the functional and the U, and whose real carriers often hop as small polarons."}}, "run_times": {"this_property": ["r²SCAN+U single point with band energies, 6 runs (20 atoms, 200 k-points, spin-polarised): from 34 s (bands at 1 k-point) to 2.1 min (bands at 304 k-points) on 16 vCPUs, summing to 8.3 min.", "BoltzTraP2, band interpolation and Boltzmann transport (20 atoms, 10 bands, 445 irreducible k-points): 11 s on 4 vCPUs (Intel Xeon).", "Together these used 2.2 vCPU-hours."]}}